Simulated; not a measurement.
{"formula": "ScAu2In2", "space_group": "Pmmn", "property": "relaxed structure and formation energy", "method": {"name": "r²SCAN", "program": "our DFT code", "known_error": "On alloys and other crystals with few anions or none in our tests, it missed measured formation enthalpies by 0.05 eV per atom and volumes by 1.5% on average. Its competing phases and elements may have used any of our builds. Put on one zero, their energies agreed within 0.13 meV per atom in nine of ten, but about one magnetic run in fifty ended in another state."}, "notes": ["A learned potential took the relaxation's first steps, and DFT finished it. No distortion of lower symmetry was looked for, except any that an order of spins or orbitals brings, so the crystal may be unstable against one.", "The values with spin–orbit coupling rest on a further run, with no atom moved. All the others leave it out. In our tests on six compounds, our DFT code and VASP differed by 0.01 eV per atom on average in the coupling's effect on the formation energy.", "The hull is built from a list of measured and predicted phases of these elements, in the same method. Most of those were relaxed by a learned potential and then loosely by DFT, which in a few left the potential's cell as it was.", "In our tests the cohesive energies of 22 transition metals missed by 0.4 eV per atom on average, and a compound carries its elements' errors in proportion.", "The states at the Fermi level are averaged over about 0.1 eV.", "A label such as Au1 counts that element's sites, in the structure's order.", "The formation energy is relative to hcp Sc (ferromagnetic in r²SCAN, unlike the real metal; the moments lower that metal by about 40 meV per Sc atom), fcc Au and tetragonal In.", "Our list of phases has no other structure of this formula, so none was compared."], "structure": {"origin_choice": 2, "cell": {"a": 4.762, "b": 4.781, "c": 9.521}, "sites": [["Sc", "2a", 0.25, 0.25, 0.171], ["Au", "2b", 0.25, 0.75, 0.0147], ["Au", "2b", 0.25, 0.75, 0.6656], ["In", "2a", 0.25, 0.25, 0.5014], ["In", "2a", 0.25, 0.25, 0.827]], "relaxed_in": "r²SCAN", "before_relaxation": {"source": "a calculated one from the Alexandria database", "space_group": "Pmmn", "origin_choice": 2, "cell": {"a": 4.795, "b": 4.85, "c": 9.588}, "sites": [["Sc", "2a", 0.25, 0.25, 0.1686], ["Au", "2b", 0.25, 0.75, 0.0135], ["Au", "2b", 0.25, 0.75, 0.6665], ["In", "2a", 0.25, 0.25, 0.5004], ["In", "2a", 0.25, 0.25, 0.8257]]}}, "values": {"formation_energy_eV_per_atom": -0.567, "energy_above_hull_meV_per_atom": 31, "cohesive_energy_eV_per_atom": 3.7, "band_gap_eV": 0.0, "states_at_fermi_level_per_eV_per_atom": 0.27, "unenhanced_sommerfeld_coefficient_mJ_per_K2_per_mol_of_atoms": 0.63, "density_g_per_cm3": 10.24, "volume_Å3_per_atom": 21.68, "magnetic_order": "none", "formation_energy_with_spin_orbit_eV_per_atom": -0.589, "band_gap_with_spin_orbit_eV": 0.0, "states_at_fermi_level_with_spin_orbit_per_eV_per_atom": 0.27, "dimensions_of_bonding": 3, "is_polar": false, "nearest_neighbours_Å": {"Au–In": 2.82, "Sc–Au": 2.82}, "neighbours": {"Sc": "6 Au (2 at 2.82, 2 at 2.84 and 2 at 2.97 Å) and 6 In (1 at 3.15, 1 at 3.28 and 4 at 3.37 Å)", "Au1": "4 Sc (2 at 2.82 and 2 at 2.97 Å), 4 In (2 at 2.82 and 2 at 2.98 Å) and 5 Au (1 at 3.32 and 4 at 3.39 Å)", "Au2": "6 In (2 at 2.84 and 4 at 2.86 Å), 2 Sc at 2.84 Å and 1 Au at 3.32 Å", "In1": "4 Au at 2.86 Å, 5 In (1 at 3.10 and 4 at 3.37 Å) and 1 Sc at 3.15 Å", "In2": "6 Au (2 at 2.82, 2 at 2.84 and 2 at 2.98 Å), 1 In at 3.10 Å and 5 Sc (1 at 3.28 and 4 at 3.37 Å)"}, "lowest_mixture_of_other_formulas": [{"formula": "AuIn2", "space_group": "Fm-3m", "share_of_atoms": 0.4, "formation_energy_eV_per_atom": -0.312, "structure_is_from": "the Materials Project"}, {"formula": "ScAuIn", "space_group": "P-62c", "share_of_atoms": 0.4, "formation_energy_eV_per_atom": -0.748, "structure_is_by_analogy": true}, {"formula": "ScAu2", "space_group": "I4/mmm", "share_of_atoms": 0.2, "formation_energy_eV_per_atom": -0.874, "structure_is_from": "the Materials Project"}], "energy_above_that_mixture_meV_per_atom": 31}, "notes_on_the_results": {"notes": ["No lower state came from starting with parallel or opposed spins."]}, "run_times": {"relaxation_and_ground_state": ["The learned potential PET-MAD, first guess at the structure, which DFT may not use (10 atoms): 15 s on 4 vCPUs (AMD EPYC).", "Our DFT code, r²SCAN single point, 8 runs (10 atoms): from 10 s (144 k-points, light settings) to 27 s (144 k-points, spin-polarised, light settings) on 4 vCPUs (AMD EPYC), summing to 2.4 min.", "Our DFT code, r²SCAN single point, 4 runs (20 atoms, 72 k-points, spin-polarised, light settings): 15 to 20 s each on 16 vCPUs (AMD EPYC), summing to 69 s.", "Our DFT code, r²SCAN relaxation, 2 runs (10 atoms): 11 s (180 k-points, 5 steps) and 17 s (448 k-points, 4 steps) on 16 vCPUs (AMD EPYC).", "Our DFT code, r²SCAN single point with band energies (10 atoms, 196 k-points, bands at 195 k-points): 12 s on 16 vCPUs (AMD EPYC).", "Our DFT code, r²SCAN single point with density of states (10 atoms, 108 k-points, 864-point k-mesh for the density of states): 13 s on 16 vCPUs (AMD EPYC).", "Our DFT code, r²SCAN+SOC single point with density of states (10 atoms, 108 k-points, 864-point k-mesh for the density of states): 39 s on 16 vCPUs (AMD EPYC).", "Together these used 53 vCPU-minutes."]}}